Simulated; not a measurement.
{"formula": "In2ZrF11", "space_group": "Ibam", "property": "magnetic ordering temperature, exchange couplings and magnons", "method": {"name": "r²SCAN fit to collinear orders' energies, with a classical Monte Carlo", "program": "The DFT code and UppASD 6.0.2", "known_error": "Our tests had too few crystals with such spins to give its error."}, "notes": ["These values belong to the calculated collinear order, which may well not be the real one, and another order would have others.", "The couplings are from the energies of collinear orders, with the relaxed crystal held. 14 runs were made, in cells of up to 56 atoms. The k-meshes have 16 to 27 points.", "The Curie–Weiss temperature is much rougher than an ordering temperature, and can have the wrong sign where couplings compete.", "With the same couplings, quantum spins S would have mean-field and Curie–Weiss temperatures (S + 1)/S times as large as these classical ones.", "An element's sites are numbered as they come in the structure.", "The remaining notes are on the crystal's structure and ground state.", "Where the moments lie on non-metals, the gap in r²SCAN can be far narrower than a hybrid functional's.", "r²SCAN can choose the wrong magnetic order, or give one to a crystal that really has none."], "caution": "Some of these results are doubtful; see the notes after them.", "structure": {"cell": {"a": 7.8, "b": 9.807, "c": 10.315}, "sites": [["In", "8j", 0.1659, 0.3049, 0], ["Zr", "4a", 0, 0, 0.25], ["F", "4d", 0.5, 0, 0], ["F", "8j", 0.1066, 0.6899, 0], ["F", "16k", 0.0978, 0.1665, 0.1453], ["F", "16k", 0.2089, 0.0734, 0.364]], "relaxed_in": "r²SCAN", "starting_structure": "a calculated one from the Alexandria database"}, "values": {"curie_temperature_K": null}, "ground_state": {"method": "r²SCAN", "program": "dft", "energy_above_hull_meV_per_atom": 81, "magnetic_order": "ferromagnetic", "kind_of_order_is_decided_in_this_method": false}, "notes_on_the_results": {"notes": ["The fit is too poor for any of the figures below to be given as a value. Such a misfit comes from couplings of more than two spins, from orbitals that are filled differently in different orders, or from longer couplings than could be fitted.", "No d or f shell in it has a moment of over 0.25 μB, so the model takes the atoms with the largest moments for its spins. Such moments needn't act as rigid spins, so its temperatures may be far off.", "They are fitted to E = −Σ J e·e over pairs of unit vectors, so a positive J favours parallel spins. There are 6 couplings, out to 9.4 Å, which take in those of longer bonds. Of the couplings, 5 are too small to tell from none, and taken as none. The fit misses the energies by 0.01 meV per spin, where those energies span 0.10 meV per spin. The spins are F1 1.0 μB, by the orders' net moments.", "The chief couplings in meV, each with the first atom's number of such neighbours: F1–F1 +0.02 (4 at 6.27 Å).", "All of one atom's couplings add up to: F1 +0.09 meV.", "In the model this order is stable against every small turn, so no spiral, canting or other order lies lower.", "In a classical Monte Carlo (UppASD) it orders at 0.15 K, against 0.36 K in mean field. In one direction its order has next to no stiffness, since its layers or chains are hardly coupled or since couplings cancel, and a lone layer or chain of such spins never quite orders. So the Monte Carlo's figure is only an estimate: the temperature at which the order spreads across the finite sample that was simulated, or across one of its layers. Whether and where the real crystal orders would depend on its anisotropy and on quantum fluctuations, which are left out. The Curie–Weiss temperature is +0.36 K for these classical spins.", "Magnons, by UppASD's linear spin-wave theory without anisotropy: their band is 0.37 meV wide, and some spins twist almost freely, at least in one direction, so no stiffness is given for the long waves.", "The remaining notes are on the crystal's structure and ground state.", "The magnetic order is undecided, since the lowest states are too close to rank with confidence."]}, "run_times": {"this_property": ["r²SCAN single point, 13 runs (spin-polarised): from 9 s (28 atoms, 3×3×3 k-mesh) to 26 s (56 atoms, 18 k-points) on 16 vCPUs (AMD EPYC), summing to 3.8 min.", "r²SCAN single point (28 atoms, 3×3×3 k-mesh, spin-polarised): 22 s on 4 vCPUs (AMD EPYC).", "UppASD, classical Heisenberg Monte Carlo temperature scan with the model's ground state and spin waves (2 spins and 4 couplings per cell, supercells of some thousands of spins): 35 s on 16 vCPUs (AMD EPYC).", "Together these used 72 vCPU-minutes."]}}